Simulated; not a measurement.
{"formula": "VHBrCl6", "space_group": "P1", "property": "electric field gradients and quadrupole couplings", "method": {"name": "r²SCAN+rVV10", "program": "dft", "known_error": "In our tests on 74 crystals, none a known magnet or with a U, 83 quadrupole couplings lay typically 10% from the measured ones, but small ones can be far off, and in four salts with nearly degenerate d orbitals Fe's Mössbauer splittings were mostly 1.6 to 3 times too large."}, "notes": ["The gradients are for atoms at rest. Vzz is the tensor's principal value of largest size. A coupling is the size of eQVzz/h, for the isotope's tabulated quadrupole moment Q (Stone, IAEA, INDC(NDS)-0833, 2021). A site's number counts its element's sites in the structure's order.", "The gradients are those of the magnetic state, whose order, uneven filling of the orbitals or slight distortion can give a site a gradient or an asymmetry that the structure's symmetry forbids. Where it makes a site's atoms differ, the largest is given. An NQR line leaves out the hyperfine field of that order, which would split it.", "Our tests had no ²H.", "The remaining notes are on the crystal's structure and ground state.", "Without a U, the gap in r²SCAN+rVV10 of a compound with moments on an open d shell can be several times too narrow.", "r²SCAN+rVV10 can choose the wrong magnetic order, or give one to a crystal that really has none."], "caution": "Some of these results are doubtful; see the notes after them.", "values": {"sites": {"V": {"Vzz_1e21_V_per_m2": 12.1, "asymmetry": 0.09, "isotope": "51V", "quadrupole_coupling_size_MHz": 15.2, "highest_NQR_line_MHz": 3.26}, "H": {"Vzz_1e21_V_per_m2": 2.32, "asymmetry": 0.02, "isotope": "2H", "quadrupole_coupling_size_MHz": 0.16, "highest_NQR_line_MHz": 0.121}, "Br": {"Vzz_1e21_V_per_m2": 125, "asymmetry": 0.04, "isotope": "79Br", "quadrupole_coupling_size_MHz": 934, "highest_NQR_line_MHz": 467}, "Cl1": {"Vzz_1e21_V_per_m2": 17.5, "asymmetry": 0.68, "Vzz_axis": "at 86° to the line to its nearest atom, an H", "isotope": "35Cl", "quadrupole_coupling_size_MHz": 34.7, "highest_NQR_line_MHz": 18.6}, "Cl2": {"Vzz_1e21_V_per_m2": 23.9, "asymmetry": 0.49, "Vzz_axis": "towards a neighbouring Br", "isotope": "35Cl", "quadrupole_coupling_size_MHz": 47.2, "highest_NQR_line_MHz": 24.5}, "Cl3": {"Vzz_1e21_V_per_m2": 8.5, "asymmetry": 0.11, "Vzz_axis": "towards a neighbouring V", "isotope": "35Cl", "quadrupole_coupling_size_MHz": 16.8, "highest_NQR_line_MHz": 8.41}, "Cl4": {"Vzz_1e21_V_per_m2": 28.5, "asymmetry": 0.26, "Vzz_axis": "towards a neighbouring H", "isotope": "35Cl", "quadrupole_coupling_size_MHz": 56.4, "highest_NQR_line_MHz": 28.5}, "Cl5": {"Vzz_1e21_V_per_m2": 11.5, "asymmetry": 0.95, "Vzz_axis": "towards a neighbouring V", "isotope": "35Cl", "quadrupole_coupling_size_MHz": 22.8, "highest_NQR_line_MHz": 13.0}, "Cl6": {"Vzz_1e21_V_per_m2": 11.5, "asymmetry": 0.94, "Vzz_axis": "towards a neighbouring V", "isotope": "35Cl", "quadrupole_coupling_size_MHz": 22.6, "highest_NQR_line_MHz": 12.9}}}, "structure": {"cell": {"a": 5.913, "b": 6.809, "c": 7.679, "alpha": 119.48, "beta": 101.05, "gamma": 109.42}, "sites": [["V", "1a", 0, 0, 0], ["H", "1a", 0.334, 0.559, 0.7246], ["Br", "1a", 0.0736, 0.7643, 0.3972], ["Cl", "1a", 0.0556, 0.7165, 0.6929], ["Cl", "1a", 0.1346, 0.7662, 0.1046], ["Cl", "1a", 0.3723, 0.3403, 0.172], ["Cl", "1a", 0.4989, 0.4781, 0.7502], ["Cl", "1a", 0.7558, 0.0491, 0.7881], ["Cl", "1a", 0.8236, 0.0904, 0.2349]], "relaxed_in": "r²SCAN+rVV10", "starting_structure": "a calculated one from the Alexandria database"}, "ground_state": {"method": "r²SCAN+rVV10", "program": "dft", "energy_above_hull_meV_per_atom": 54, "magnetic_order": "antiferromagnetic"}, "notes_on_the_results": {"notes": ["By Löwdin's projections, Cl1's p orbital along the axis of Vzz holds 1.56 electrons, and the two across it 1.86 each on average; Cl2's p orbital along the axis of Vzz holds 1.46 electrons, and the two across it 1.87 each on average; Cl4's p orbital along the axis of Vzz holds 1.40 electrons, and the two across it 1.95 each on average. These counts move charge from anions to cations, so they compare only between sites with like neighbours, and to about 0.03 electron. In our tests such counts followed large changes of a gradient, but not always those of about 10%.", "Where the asymmetry is near 1, Vzz's sign and axis say little."]}, "run_times": {"this_property": ["r²SCAN+rVV10 single point with electric field gradients (18 atoms, 105 k-points, spin-polarised): 2.0 min on 16 vCPUs (Intel Xeon).", "r²SCAN+rVV10 single point (18 atoms, 105 k-points, spin-polarised): 2.7 min on 16 vCPUs (Intel Xeon).", "Together these used 76 vCPU-minutes."]}}